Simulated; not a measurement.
{"formula": "SrSc2O4", "space_group": "C2/c", "property": "band gap under pressure", "method": {"name": "r²SCAN, from cells of slightly less and more volume with the shape and atoms relaxed, at 0 K", "program": "dft", "known_error": "In our tests of r²SCAN on nine mostly stiff crystals without moments, the gap's dE/d ln V was on average 1.0 eV from the measured one and its dE/dP 7 meV per GPa, though a soft crystal's error per GPa can be many times that."}, "notes": ["The remaining notes are on the crystal's structure and ground state.", "The gap in r²SCAN is typically 20 to 30% too narrow, by our tests."], "caution": "Some of these results are doubtful; see the notes after them.", "structure": {"cell": {"a": 9.683, "b": 5.715, "c": 20.298, "beta": 90.32}, "sites": [["Sr", "4e", 0, 0.3787, 0.25], ["Sr", "8f", 0.1645, 0.1195, 0.6453], ["Sc", "8f", 0.0035, 0.3738, 0.4297], ["Sc", "8f", 0.1642, 0.1251, 0.947], ["Sc", "8f", 0.1688, 0.1229, 0.8054], ["O", "4a", 0, 0, 0], ["O", "4e", 0, 0.9498, 0.25], ["O", "8f", 0.0536, 0.336, 0.8756], ["O", "8f", 0.1242, 0.1467, 0.3796], ["O", "8f", 0.1521, 0.45, 0.9974], ["O", "8f", 0.1687, 0.3072, 0.1252], ["O", "8f", 0.2172, 0.3998, 0.7487]], "relaxed_in": "r²SCAN", "starting_structure": "a calculated one from the Alexandria database"}, "values": {"gap_slope_with_pressure_meV_per_GPa": 1.8, "gap_slope_with_log_volume_eV": -0.24, "least_direct_gap_slope_with_log_volume_eV": 0.14, "hydrostatic_bulk_modulus_GPa": 134}, "ground_state": {"method": "r²SCAN", "program": "dft", "energy_above_hull_meV_per_atom": 29, "band_gap_eV": 4.6, "magnetic_order": "none"}, "notes_on_the_results": {"notes": ["With 2% less and more volume (steps of 0.02 in ln V), and the shape and atoms relaxed, the pressure changes by +2.78 and −2.57 GPa, which is a bulk modulus of 134 GPa. Each 1% of volume changes a by 0.24%, b by 0.39% and c by 0.37%, and the angles too.", "The r²SCAN gap changes by +2 meV when squeezed and by −8 meV when stretched, so dE/d ln V is −0.24 eV and dE/dP is 1.8 meV per GPa. The two sides differ, so that slope is rough.", "The least direct gap changes by −6 meV when squeezed and by 0 meV when stretched, so its dE/d ln V is 0.14 eV and its dE/dP is −1.1 meV per GPa. The two sides differ, so that slope is rough.", "A slope of under 1 eV in the volume is within the method's error, so even its sign is unsure.", "The remaining notes are on the crystal's structure and ground state.", "The crystal lies 29 meV per atom above another structure of this formula, one from the Materials Project in space group Pnma."]}, "run_times": {"this_property": ["r²SCAN relaxation in a fixed cell, 7 runs (42 atoms, 64 k-points): from 30 s (2 steps) to 68 s (5 steps) on 16 vCPUs (AMD EPYC), summing to 5.4 min.", "r²SCAN single point with band energies, 3 runs (42 atoms, 16 k-points): from 15 s (bands at 25 k-points) to 21 s (bands at 31 k-points) on 16 vCPUs (AMD EPYC), summing to 55 s.", "Together these used 1.7 vCPU-hours."]}}